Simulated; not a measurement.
{"formula": "Li2TlF5", "space_group": "Cmcm", "property": "band gap", "method": {"name": "HSE06, without phonons or spin–orbit coupling, but for the values that name the coupling", "program": "dft"}, "notes": ["The change that spin–orbit coupling makes to the gap is from HSE06 made self-consistent with it.", "Coordinates of k are in the reciprocal axes of the conventional cell."], "values": {"band_gap_eV": 4.84, "gap_type": "indirect", "valence_top_at": "zone-boundary point k = (0.5, 0.5, 0)", "conduction_bottom_at": "Γ", "least_direct_gap_eV": 4.87, "least_direct_gap_at": "Γ", "band_gap_with_spin_orbit_eV": 4.83, "least_direct_gap_with_spin_orbit_eV": 4.86}, "structure": {"cell": {"a": 4.079, "b": 10, "c": 10.49}, "sites": [["Li", "8f", 0, 0.1344, 0.0499], ["Tl", "4c", 0, 0.8012, 0.25], ["F", "4c", 0, 0.218, 0.25], ["F", "8f", 0, 0.0435, 0.6129], ["F", "8f", 0, 0.3094, 0.5718]], "relaxed_in": "r²SCAN", "starting_structure": "a calculated one from the Alexandria database"}, "ground_state": {"method": "r²SCAN", "program": "dft", "energy_above_hull_meV_per_atom": 82, "band_gap_eV": 3.57, "band_gap_with_spin_orbit_eV": 3.56, "magnetic_order": "none"}, "notes_on_the_results": {"on_the_method": {"known_error": "In our tests on ten ionic halides to which it gave 4 to 6 eV, HSE06 was 1.1 to 2.6 eV narrower than the measured band gap."}}, "run_times": {"this_property": ["HSE06 single point with band energies (16 atoms, 24 k-points, bands at 4 k-points): 15 s on 16 vCPUs (Intel Xeon).", "HSE06 single point (16 atoms, 24 k-points): 14 s on 16 vCPUs (Intel Xeon).", "HSE06+SOC single point (16 atoms, 24 k-points): 70 s on 16 vCPUs (Intel Xeon).", "Together these used 26 vCPU-minutes."]}}